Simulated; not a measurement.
{"formula": "Rb2Pb2Te3", "space_group": "C2/c", "property": "electric field gradients and quadrupole couplings", "method": {"name": "r²SCAN+rVV10", "program": "dft", "known_error": "In our tests on 74 crystals, 83 quadrupole couplings of various elements lay typically 10% from the measured ones, and within 25% four times in five, though small ones can be far off."}, "notes": ["The gradients are for atoms at rest. Vzz is the tensor's principal value of largest size. A coupling is the size of eQVzz/h, for the isotope's tabulated quadrupole moment Q (Stone, IAEA, INDC(NDS)-0833, 2021). A site's number counts its element's sites in the structure's order.", "Spin–orbit coupling is left out, which can move the gradients at and beside Pb and Te. In our tests it moved some heavy elements' by next to nothing, and Bi's in Bi₂Se₃ by over half.", "We haven't compared a gradient at Pb with measurement, so the known error doesn't cover it.", "The remaining notes are on the crystal's structure and ground state.", "The ground state's two gaps alone don't show whether spin–orbit coupling has inverted the bands.", "Without spin–orbit coupling, the gap in r²SCAN+rVV10 of a compound of Pb, Bi or Po can be far wider than the real one, as it is in PbTe and Bi₂Te₃.", "With spin–orbit coupling a gap in r²SCAN+rVV10 is usually too narrow, unless the bands are inverted, so it needn't be nearer the real one than the gap without."], "structure": {"cell": {"a": 14.012, "b": 10.02, "c": 8.371, "beta": 105.58}, "sites": [["Rb", "8f", 0.0872, 0.2052, 0.0354], ["Pb", "8f", 0.1753, 0.4235, 0.5604], ["Te", "4e", 0, 0.4878, 0.25], ["Te", "8f", 0.1778, 0.1326, 0.6708]], "relaxed_in": "r²SCAN+rVV10", "starting_structure": "a calculated one from the Open Quantum Materials Database"}, "values": {"sites": {"Rb": {"Vzz_1e21_V_per_m2": 2.09, "asymmetry": 0.76, "Vzz_axis": "at 47° to its shortest bond (to Te)", "isotope": "87Rb", "quadrupole_coupling_size_MHz": 6.75, "highest_NQR_line_MHz": 3.69}, "Pb": {"Vzz_1e21_V_per_m2": -8.66, "asymmetry": 0.09}, "Te1": {"Vzz_1e21_V_per_m2": 22.0, "asymmetry": 0.37}, "Te2": {"Vzz_1e21_V_per_m2": 20.5, "asymmetry": 0.5}}}, "ground_state": {"method": "r²SCAN+rVV10", "program": "dft", "energy_above_hull_meV_per_atom": 7, "magnetic_order": "none"}, "run_times": {"this_property": ["r²SCAN+rVV10 single point with electric field gradients (14 atoms, 72 k-points): 7 s on 16 vCPUs (AMD EPYC)."]}}